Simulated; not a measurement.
{"formula": "Mg3FeCr8O16", "space_group": "P1", "property": "electric field gradients and quadrupole couplings", "method": {"name": "r²SCAN+U (U = 2.5 eV on Fe and 1 eV on Cr)", "program": "dft", "known_error": "In our tests on 74 crystals, none a known magnet or with a U, 83 quadrupole couplings lay typically 10% from the measured ones, but small ones can be far off, and in four salts with nearly degenerate d orbitals Fe's Mössbauer splittings were mostly 1.6 to 3 times too large."}, "notes": ["The gradients are for atoms at rest. Vzz is the tensor's principal value of largest size. A coupling is the size of eQVzz/h, for the isotope's tabulated quadrupole moment Q (Stone, IAEA, INDC(NDS)-0833, 2021). A site's number counts its element's sites in the structure's order.", "The gradients are those of the magnetic state, whose order, uneven filling of the orbitals or slight distortion can give a site a gradient or an asymmetry that the structure's symmetry forbids. Where it makes a site's atoms differ, the largest is given. An NQR line leaves out the hyperfine field of that order, which would split it.", "The remaining notes are on the crystal's structure and ground state.", "In our tests on oxides, the gap in r²SCAN with a U missed measured ones by 0.5 eV on average, and was about as often too wide as too narrow.", "r²SCAN+U can choose the wrong magnetic order, or give one to a crystal that really has none.", "With a U, an order of the d orbitals can distort a crystal far more than it really does."], "caution": "Some of these results are doubtful; see the notes after them.", "values": {"sites": {"Mg1": {"Vzz_1e21_V_per_m2": 0.196, "asymmetry": 0.97, "Vzz_axis": "at 46° to its shortest bond (to O)", "isotope": "25Mg", "quadrupole_coupling_size_MHz": 0.942, "highest_NQR_line_MHz": 0.25}, "Mg2": {"Vzz_1e21_V_per_m2": -0.25, "asymmetry": 0.53, "Vzz_axis": "at 47° to its shortest bond (to O)", "isotope": "25Mg", "quadrupole_coupling_size_MHz": 1.19, "highest_NQR_line_MHz": 0.341}, "Mg3": {"Vzz_1e21_V_per_m2": 0.182, "asymmetry": 0.98, "isotope": "25Mg", "quadrupole_coupling_size_MHz": 0.874, "highest_NQR_line_MHz": 0.232}, "Fe": {"Vzz_1e21_V_per_m2": 19.7, "asymmetry": 0.04}, "Cr1": {"Vzz_1e21_V_per_m2": -1.15, "asymmetry": 0.19, "isotope": "53Cr", "quadrupole_coupling_size_MHz": 4.17, "highest_NQR_line_MHz": 2.1}, "Cr2": {"Vzz_1e21_V_per_m2": -1.13, "asymmetry": 0.3, "isotope": "53Cr", "quadrupole_coupling_size_MHz": 4.1, "highest_NQR_line_MHz": 2.08}, "Cr3": {"Vzz_1e21_V_per_m2": -0.87, "asymmetry": 0.48, "isotope": "53Cr", "quadrupole_coupling_size_MHz": 3.17, "highest_NQR_line_MHz": 1.65}, "Cr4": {"Vzz_1e21_V_per_m2": -0.84, "asymmetry": 0.75, "isotope": "53Cr", "quadrupole_coupling_size_MHz": 3.05, "highest_NQR_line_MHz": 1.66}, "Cr5": {"Vzz_1e21_V_per_m2": -0.7, "asymmetry": 0.55, "isotope": "53Cr", "quadrupole_coupling_size_MHz": 2.55, "highest_NQR_line_MHz": 1.34}, "Cr6": {"Vzz_1e21_V_per_m2": -0.91, "asymmetry": 0.38, "isotope": "53Cr", "quadrupole_coupling_size_MHz": 3.29, "highest_NQR_line_MHz": 1.68}, "Cr7": {"Vzz_1e21_V_per_m2": -0.86, "asymmetry": 0.6, "isotope": "53Cr", "quadrupole_coupling_size_MHz": 3.12, "highest_NQR_line_MHz": 1.65}, "Cr8": {"Vzz_1e21_V_per_m2": -1.12, "asymmetry": 0.56, "isotope": "53Cr", "quadrupole_coupling_size_MHz": 4.05, "highest_NQR_line_MHz": 2.13}, "O1": {"Vzz_1e21_V_per_m2": -0.93, "asymmetry": 0.09, "isotope": "17O", "quadrupole_coupling_size_MHz": 0.574, "highest_NQR_line_MHz": 0.172}, "O2": {"Vzz_1e21_V_per_m2": -0.97, "asymmetry": 0.07, "isotope": "17O", "quadrupole_coupling_size_MHz": 0.598, "highest_NQR_line_MHz": 0.179}, "O3": {"Vzz_1e21_V_per_m2": -0.91, "asymmetry": 0.04, "isotope": "17O", "quadrupole_coupling_size_MHz": 0.564, "highest_NQR_line_MHz": 0.169}, "O4": {"Vzz_1e21_V_per_m2": -0.92, "asymmetry": 0.14, "isotope": "17O", "quadrupole_coupling_size_MHz": 0.571, "highest_NQR_line_MHz": 0.171}, "O5": {"Vzz_1e21_V_per_m2": -0.93, "asymmetry": 0.13, "isotope": "17O", "quadrupole_coupling_size_MHz": 0.573, "highest_NQR_line_MHz": 0.171}, "O6": {"Vzz_1e21_V_per_m2": -0.89, "asymmetry": 0.11, "isotope": "17O", "quadrupole_coupling_size_MHz": 0.552, "highest_NQR_line_MHz": 0.165}, "O7": {"Vzz_1e21_V_per_m2": -0.96, "asymmetry": 0.25, "isotope": "17O", "quadrupole_coupling_size_MHz": 0.595, "highest_NQR_line_MHz": 0.176}, "O8": {"Vzz_1e21_V_per_m2": 0.59, "asymmetry": 0.83, "isotope": "17O", "quadrupole_coupling_size_MHz": 0.368, "highest_NQR_line_MHz": 0.1}, "O9": {"Vzz_1e21_V_per_m2": -0.95, "asymmetry": 0.21, "isotope": "17O", "quadrupole_coupling_size_MHz": 0.586, "highest_NQR_line_MHz": 0.174}, "O10": {"Vzz_1e21_V_per_m2": -0.88, "asymmetry": 0.04, "isotope": "17O", "quadrupole_coupling_size_MHz": 0.542, "highest_NQR_line_MHz": 0.162}, "O11": {"Vzz_1e21_V_per_m2": 0.68, "asymmetry": 0.58, "isotope": "17O", "quadrupole_coupling_size_MHz": 0.423, "highest_NQR_line_MHz": 0.12}, "O12": {"Vzz_1e21_V_per_m2": -0.68, "asymmetry": 0.54, "isotope": "17O", "quadrupole_coupling_size_MHz": 0.423, "highest_NQR_line_MHz": 0.121}, "O13": {"Vzz_1e21_V_per_m2": -1.02, "asymmetry": 0.29, "isotope": "17O", "quadrupole_coupling_size_MHz": 0.628, "highest_NQR_line_MHz": 0.185}, "O14": {"Vzz_1e21_V_per_m2": 0.64, "asymmetry": 0.83, "isotope": "17O", "quadrupole_coupling_size_MHz": 0.395, "highest_NQR_line_MHz": 0.107}, "O15": {"Vzz_1e21_V_per_m2": -0.91, "asymmetry": 0.05, "isotope": "17O", "quadrupole_coupling_size_MHz": 0.562, "highest_NQR_line_MHz": 0.169}, "O16": {"Vzz_1e21_V_per_m2": -1.05, "asymmetry": 0.11, "isotope": "17O", "quadrupole_coupling_size_MHz": 0.648, "highest_NQR_line_MHz": 0.194}}}, "structure": {"cell": {"a": 5.885, "b": 5.918, "c": 10.215, "alpha": 89.81, "beta": 73.47, "gamma": 60.21}, "sites": [["Mg", "1a", 0, 0, 0], ["Mg", "1a", 0.0024, 0.5003, 0.4988], ["Mg", "1a", 0.7539, 0.6265, 0.8742], ["Fe", "1a", 0.7487, 0.1226, 0.3752], ["Cr", "1a", 0.3737, 0.813, 0.4382], ["Cr", "1a", 0.3752, 0.0623, 0.1853], ["Cr", "1a", 0.3764, 0.064, 0.6884], ["Cr", "1a", 0.3774, 0.3136, 0.9369], ["Cr", "1a", 0.3781, 0.5625, 0.1864], ["Cr", "1a", 0.3776, 0.5656, 0.6881], ["Cr", "1a", 0.8772, 0.0652, 0.6871], ["Cr", "1a", 0.8783, 0.5601, 0.1864], ["O", "1a", 0.1336, 0.7074, 0.5699], ["O", "1a", 0.135, 0.2067, 0.0661], ["O", "1a", 0.1381, 0.6585, 0.0662], ["O", "1a", 0.1387, 0.931, 0.7961], ["O", "1a", 0.1401, 0.1597, 0.5666], ["O", "1a", 0.1414, 0.4289, 0.2947], ["O", "1a", 0.161, 0.4213, 0.8055], ["O", "1a", 0.1619, 0.9182, 0.3049], ["O", "1a", 0.5929, 0.206, 0.069], ["O", "1a", 0.5937, 0.7086, 0.5683], ["O", "1a", 0.6096, 0.2005, 0.5815], ["O", "1a", 0.6128, 0.4695, 0.308], ["O", "1a", 0.6154, 0.6951, 0.0777], ["O", "1a", 0.6154, 0.9138, 0.304], ["O", "1a", 0.6166, 0.9683, 0.8082], ["O", "1a", 0.6195, 0.4201, 0.8071]], "relaxed_in": "r²SCAN+U (U = 2.5 eV on Fe and 1 eV on Cr)", "starting_structure": "a calculated one from the Materials Project"}, "ground_state": {"method": "r²SCAN+U", "program": "dft", "energy_above_hull_meV_per_atom": 0, "magnetic_order": "antiferromagnetic"}, "notes_on_the_results": {"notes": ["Where the asymmetry is near 1, Vzz's sign and axis say little.", "The remaining notes are on the crystal's structure and ground state.", "The crystal's relaxation began in space group R3m with 28 atoms in the primitive cell, and didn't keep that symmetry.", "The electrons with a U may settle in several states, and this is the lowest that a search found in this cell."]}, "run_times": {"this_property": ["r²SCAN+U single point with electric field gradients (56 atoms, 80 k-points, spin-polarised): 14 min on 16 vCPUs (AMD EPYC)."]}}